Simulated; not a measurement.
{"material": "amorphous Ga₀.₉Ti₀.₁O₁.₅₅ on InAlAs₂", "family": "amorphous insulators on silicon, germanium and other cubic channels", "design": {"channel": "InAlAs2", "host": "Ga", "guest": "Ti", "share": 0.1, "nitrogen": 0}, "what": "one periodic stack of amorphous Ga₀.₉Ti₀.₁O₁.₅₅ and InAlAs₂(001), with two interfaces", "formula": "Al24Ga58In24Ti6As40O111", "method": "A stack is periodic, with two abrupt interfaces on InAlAs₂(001), and has no native oxide, interlayer, hydrogen or fixed charge. Both of the channel's faces end in Al and In. The insulator has just enough extra anions to take the electrons of the faces' cut bonds. The channel is an unstrained, ordered cell of eight atoms, and not a random alloy. The insulator was melted and quenched between the faces by the learned potential PET-MAD, with every mass set to 25 u, under restraints that keep the channel whole, its back bonds free of anions, the anions apart and the film unpolarised. Then r²SCAN relaxed it for up to about eight steps at one k-point, with the channel's inner planes held, and lined up the two sides by the potentials at their atoms. The insulator's edges are medians over 6 cells of the glass alone, which PET-MAD quenched and r²SCAN relaxed. They are from PBE0 with 1/ε∞ of exact exchange, in one snapshot of PET-MAD's zero-point and 300 K vibrations. The channel's edges are HSE06's at r²SCAN's lattice, with the valence edge raised as spin–orbit coupling raises r²SCAN's. The code is our DFT code, but for the channel's lattice and spin–orbit shift and the glass's ε∞, which are VASP's.", "check_against_measurements": {"summary": "This method failed its check, against internal photoemission from one group on 12 channels and photoemission from seven groups on silicon. Between channels, a change in the insulator's conduction edge over the channel's valence edge was 0.68 eV off (root mean square), where 0.5 was allowed and predicting no change gives 0.70. A change of insulator was 0.69 eV off for electrons, against 0.64, and 0.87 for holes, against 0.92. Without silica, both were about twice as far off as predicting no change. Against internal photoemission, the conduction edges of insulators other than silica lay 0.5 eV too low on silicon, on average, and 0.5 eV too high on germanium. Barriers for holes were 0.7 eV too high on average, and Al₂O₃'s and HfO₂'s on silicon 0.9 to 2.3 eV too high. Nine of the alloy channels weren't compared, SiGe among them. The channel's gap, which the barrier for electrons subtracts, is unchecked, as are the density, the permittivity and the bonds.", "properties": {}}, "caveats": ["The potential feels no long-range field, and it sets where the ions near the interface end up, and so the interface's dipole. Melting eight pairs again in r²SCAN moved their mean barriers by up to 0.7 eV, and the standard errors leave that out.", "A stack has a gap if r²SCAN gives it over 0.3 eV at its one k-point. The others are averaged in, and the mean is unsound if they are the majority.", "By our own rule, a cell is partly crystallised if its cations' strongest Bragg peak is over half a perfect crystal's. Glassy ones have 0.15 to 0.4 of it, and some lie between.", "The hybrid's gaps of these glasses can miss those of real films by about 2 eV either way. Silica's is 9.9 eV against a measured 8.9 (Afanas'ev and Stesmans, 2000)."], "this_stack": {"electron_barrier_ev": 0.356, "hole_barrier_ev": 3.121, "r2scan_gap_at_one_k_point_ev": 1.507}, "mean_of_all_stacks": {"electron_barrier_ev": 0.119, "hole_barrier_ev": 3.359, "percent_with_a_gap": 100.0}, "partly_crystallised": false, "strongest_bragg_peak_of_the_cations": 0.232, "mean_atom_of_the_channel_faces": {"bonds_to_insulator_anions": 2.125, "bonds_to_insulator_cations": 0.312, "bonds_along_the_face": 0.0, "share_with_under_four_bonds": 0.0}, "largest_force_left_ev_angstrom": 0.028, "quench_ps": 14.4, "structure_from_learned_potential": {"lattice_angstrom": [[11.771, 0.0, 0.0], [0.0, 11.771, 0.0], [0.0, 0.0, 32.064]], "sites_fractional": [["Al", 0.9819, 0.0054, 0.4764], ["In", 0.2286, 0.2268, 0.4583], ["Al", 0.9636, 0.4872, 0.4581], ["In", 0.2648, 0.7549, 0.4607], ["Al", 0.486, 0.957, 0.4567], ["In", 0.7692, 0.2484, 0.4598], ["Al", 0.4711, 0.4685, 0.4536], ["In", 0.7695, 0.771, 0.4492], ["As", 0.1047, 0.3749, 0.416], ["As", 0.3828, 0.1134, 0.4158], ["As", 0.1023, 0.8699, 0.4222], ["As", 0.3898, 0.6263, 0.4118], ["As", 0.6091, 0.3539, 0.4143], ["As", 0.8979, 0.124, 0.4134], ["As", 0.6096, 0.8661, 0.4061], ["As", 0.8827, 0.6219, 0.4085], ["Al", 0.9982, 0.2516, 0.3671], ["In", 0.2393, 0.9902, 0.3707], ["Al", 0.0059, 0.7525, 0.3679], ["In", 0.246, 0.4983, 0.3695], ["Al", 0.4923, 0.2389, 0.3672], ["In", 0.7535, 0.0068, 0.3683], ["Al", 0.4955, 0.7446, 0.3638], ["In", 0.7379, 0.4897, 0.3677], ["As", 0.1142, 0.125, 0.3212], ["As", 0.3858, 0.375, 0.3212], ["As", 0.1142, 0.625, 0.3212], ["As", 0.3858, 0.875, 0.3212], ["As", 0.6142, 0.125, 0.3212], ["As", 0.8858, 0.375, 0.3212], ["As", 0.6142, 0.625, 0.3212], ["As", 0.8858, 0.875, 0.3212], ["Al", 0.0, 0.0, 0.2753], ["In", 0.25, 0.25, 0.2753], ["Al", 0.0, 0.5, 0.2753], ["In", 0.25, 0.75, 0.2753], ["Al", 0.5, 0.0, 0.2753], ["In", 0.75, 0.25, 0.2753], ["Al", 0.5, 0.5, 0.2753], ["In", 0.75, 0.75, 0.2753], ["As", 0.1142, 0.375, 0.2294], ["As", 0.3858, 0.125, 0.2294], ["As", 0.1142, 0.875, 0.2294], ["As", 0.3858, 0.625, 0.2294], ["As", 0.6142, 0.375, 0.2294], ["As", 0.8858, 0.125, 0.2294], ["As", 0.6142, 0.875, 0.2294], ["As", 0.8858, 0.625, 0.2294], ["Al", 0.0, 0.25, 0.1835], ["In", 0.25, 0.0, 0.1835], ["Al", 0.0, 0.75, 0.1835], ["In", 0.25, 0.5, 0.1835], ["Al", 0.5, 0.25, 0.1835], ["In", 0.75, 0.0, 0.1835], ["Al", 0.5, 0.75, 0.1835], ["In", 0.75, 0.5, 0.1835], ["As", 0.1142, 0.125, 0.1377], ["As", 0.3858, 0.375, 0.1377], ["As", 0.1142, 0.625, 0.1377], ["As", 0.3858, 0.875, 0.1377], ["As", 0.6142, 0.125, 0.1377], ["As", 0.8858, 0.375, 0.1377], ["As", 0.6142, 0.625, 0.1377], ["As", 0.8858, 0.875, 0.1377], ["Al", 0.0062, 0.9997, 0.0907], ["In", 0.25, 0.2526, 0.0878], ["Al", 0.0076, 0.4979, 0.0911], ["In", 0.2582, 0.7458, 0.0893], ["Al", 0.4998, 0.001, 0.0926], ["In", 0.755, 0.246, 0.0909], ["Al", 0.501, 0.5012, 0.0902], ["In", 0.7589, 0.7427, 0.0928], ["As", 0.1264, 0.3925, 0.0399], ["As", 0.3958, 0.1272, 0.0445], ["As", 0.1268, 0.8795, 0.044], ["As", 0.4068, 0.6345, 0.0386], ["As", 0.6181, 0.3769, 0.0475], ["As", 0.9011, 0.1286, 0.0443], ["As", 0.6223, 0.8725, 0.0515], ["As", 0.9022, 0.6303, 0.0459], ["Al", 0.9921, 0.2802, 0.9961], ["In", 0.2886, 0.9776, 0.9992], ["Al", 0.0221, 0.7479, 0.997], ["In", 0.2506, 0.5444, 0.9908], ["Al", 0.5261, 0.2402, 0.9979], ["In", 0.7428, 0.01, 0.0085], ["Al", 0.5264, 0.7749, 0.9939], ["In", 0.7723, 0.4913, 0.0072], ["Ga", 0.005, 0.9554, 0.6702], ["O", 0.767, 0.0228, 0.7915], ["O", 0.1017, 0.0979, 0.4829], ["Ga", 0.7364, 0.2227, 0.5775], ["O", 0.6146, 0.2009, 0.7964], ["Ga", 0.4544, 0.9693, 0.9257], ["Ga", 0.9501, 0.524, 0.8691], ["Ga", 0.0713, 0.0791, 0.8242], ["Ga", 0.4958, 0.6733, 0.789], ["O", 0.2394, 0.2409, 0.5231], ["Ga", 0.8438, 0.4585, 0.5322], ["O", 0.2394, 0.408, 0.7665], ["O", 0.6976, 0.6863, 0.8788], ["O", 0.8397, 0.1725, 0.9301], ["Ga", 0.5117, 0.3368, 0.9097], ["Ga", 0.4076, 0.3389, 0.8117], ["Ga", 0.8703, 0.635, 0.6859], ["O", 0.3173, 0.2175, 0.7924], ["O", 0.3803, 0.8837, 0.4855], ["O", 0.6036, 0.1356, 0.5819], ["O", 0.0564, 0.4237, 0.8422], ["O", 0.6386, 0.5886, 0.7877], ["O", 0.3146, 0.5429, 0.6471], ["O", 0.2805, 0.5777, 0.9246], ["Ga", 0.1597, 0.5277, 0.6353], ["Ga", 0.6496, 0.6317, 0.6506], ["Ga", 0.5885, 0.3749, 0.6501], ["O", 0.3786, 0.0488, 0.6574], ["O", 0.9827, 0.732, 0.6621], ["Ti", 0.7483, 0.715, 0.5582], ["O", 0.6448, 0.7266, 0.6016], ["Ga", 0.3725, 0.2549, 0.554], ["Ga", 0.8502, 0.3465, 0.7248], ["Ga", 0.8467, 0.4096, 0.6286], ["Ga", 0.3643, 0.2071, 0.6602], ["O", 0.0472, 0.0018, 0.9107], ["O", 0.1341, 0.6748, 0.9738], ["O", 0.1045, 0.6344, 0.5943], ["Ga", 0.6897, 0.8934, 0.7735], ["O", 0.8563, 0.1406, 0.5957], ["O", 0.4884, 0.3767, 0.7647], ["O", 0.4887, 0.9035, 0.5705], ["O", 0.4202, 0.6591, 0.5713], ["O", 0.4612, 0.0148, 0.8296], ["O", 0.0974, 0.5585, 0.6868], ["O", 0.7183, 0.3176, 0.6262], ["O", 0.6597, 0.2821, 0.9142], ["O", 0.209, 0.0507, 0.8469], ["O", 0.8391, 0.1801, 0.7294], ["Ga", 0.274, 0.4733, 0.5117], ["O", 0.8657, 0.3901, 0.4795], ["Ga", 0.7289, 0.8823, 0.6746], ["O", 0.4955, 0.6894, 0.6556], ["Ga", 0.2058, 0.2515, 0.7512], ["Ga", 0.9911, 0.1455, 0.9176], ["Ga", 0.2239, 0.7659, 0.8273], ["Ga", 0.1855, 0.4873, 0.8172], ["Ti", 0.5814, 0.4351, 0.5426], ["O", 0.4175, 0.1078, 0.53], ["O", 0.2235, 0.975, 0.554], ["Ti", 0.4608, 0.7698, 0.6043], ["Ga", 0.5516, 0.2466, 0.7386], ["O", 0.9625, 0.5654, 0.5064], ["Ga", 0.9776, 0.1105, 0.7329], ["O", 0.3398, 0.4069, 0.4668], ["Ga", 0.7405, 0.9654, 0.5094], ["O", 0.0757, 0.1801, 0.5797], ["O", 0.6468, 0.9235, 0.7214], ["O", 0.3273, 0.4471, 0.8414], ["Ga", 0.5624, 0.132, 0.8468], ["O", 0.4647, 0.6011, 0.7393], ["Ti", 0.2774, 0.8574, 0.7466], ["O", 0.1521, 0.8846, 0.6887], ["O", 0.5384, 0.8692, 0.8929], ["Ga", 0.1292, 0.4684, 0.7318], ["O", 0.1369, 0.439, 0.5399], ["Ga", 0.6296, 0.5895, 0.9179], ["O", 0.3585, 0.7885, 0.789], ["Ga", 0.1443, 0.6567, 0.9122], ["O", 0.4985, 0.2804, 0.6802], ["Ga", 0.9691, 0.8617, 0.9133], ["Ga", 0.0099, 0.764, 0.6069], ["O", 0.8302, 0.8712, 0.8843], ["O", 0.2977, 0.0005, 0.9336], ["O", 0.71, 0.7914, 0.5102], ["O", 0.9318, 0.823, 0.9656], ["O", 0.2139, 0.6242, 0.5055], ["O", 0.0342, 0.9198, 0.6119], ["O", 0.1216, 0.377, 0.6284], ["Ga", 0.7963, 0.3484, 0.929], ["O", 0.4513, 0.312, 0.9605], ["O", 0.6383, 0.1483, 0.9846], ["O", 0.7198, 0.3527, 0.5431], ["O", 0.9698, 0.7217, 0.7393], ["O", 0.3733, 0.4365, 0.5534], ["Ga", 0.5696, 0.1413, 0.5227], ["O", 0.5478, 0.5141, 0.4971], ["O", 0.2711, 0.0014, 0.7608], ["O", 0.8681, 0.3918, 0.8806], ["Ga", 0.9718, 0.8547, 0.7751], ["O", 0.9587, 0.9538, 0.73], ["O", 0.3934, 0.8726, 0.7059], ["Ga", 0.9432, 0.313, 0.8378], ["O", 0.7393, 0.7265, 0.6861], ["Ti", 0.686, 0.1181, 0.9262], ["Ga", 0.2901, 0.9205, 0.6602], ["Ga", 0.3833, 0.6453, 0.6921], ["Ga", 0.0747, 0.33, 0.5748], ["O", 0.9275, 0.404, 0.578], ["O", 0.9706, 0.9591, 0.8219], ["O", 0.4514, 0.671, 0.8454], ["Ga", 0.6853, 0.8287, 0.9119], ["O", 0.4429, 0.8876, 0.9764], ["O", 0.9888, 0.1762, 0.8589], ["O", 0.3089, 0.852, 0.8647], ["O", 0.478, 0.2702, 0.8578], ["O", 0.7327, 0.5647, 0.5449], ["Ga", 0.7352, 0.6772, 0.822], ["O", 0.5183, 0.2943, 0.5274], ["Ga", 0.4603, 0.8479, 0.8428], ["O", 0.8509, 0.9458, 0.6496], ["Ga", 0.4017, 0.5237, 0.5995], ["Ga", 0.076, 0.2714, 0.6712], ["O", 0.0604, 0.3281, 0.7277], ["O", 0.8063, 0.5578, 0.6399], ["Ga", 0.3672, 0.9611, 0.5381], ["O", 0.5945, 0.9367, 0.648], ["Ga", 0.1016, 0.7218, 0.7021], ["O", 0.2524, 0.7008, 0.7168], ["Ga", 0.0869, 0.59, 0.5387], ["O", 0.7301, 0.4959, 0.944], ["O", 0.8706, 0.5174, 0.7286], ["O", 0.9981, 0.6074, 0.9104], ["O", 0.8097, 0.8007, 0.7932], ["O", 0.8968, 0.7396, 0.5701], ["Ti", 0.8998, 0.001, 0.5855], ["O", 0.9527, 0.9989, 0.5326], ["O", 0.0846, 0.1509, 0.7735], ["O", 0.8744, 0.3603, 0.9804], ["O", 0.0384, 0.1159, 0.6792], ["Ga", 0.6086, 0.9845, 0.5944], ["O", 0.5087, 0.4984, 0.902], ["O", 0.3572, 0.2691, 0.6092], ["Ga", 0.1995, 0.9481, 0.893], ["O", 0.2015, 0.6256, 0.8499], ["O", 0.6092, 0.5043, 0.6831], ["O", 0.7338, 0.1454, 0.5136], ["O", 0.0913, 0.5611, 0.776], ["O", 0.8573, 0.3064, 0.7918], ["O", 0.0683, 0.2218, 0.9563], ["O", 0.133, 0.821, 0.7846], ["O", 0.5277, 0.1007, 0.9099], ["O", 0.7101, 0.0786, 0.8671], ["O", 0.4954, 0.105, 0.7328], ["O", 0.9206, 0.3403, 0.671], ["O", 0.8464, 0.9301, 0.4684], ["O", 0.5836, 0.8098, 0.8043], ["O", 0.8745, 0.5929, 0.8236], ["Ga", 0.3291, 0.0677, 0.8074], ["Ga", 0.5938, 0.4862, 0.7426], ["Ga", 0.8217, 0.9826, 0.8437], ["O", 0.7469, 0.9442, 0.5685], ["Ga", 0.3746, 0.564, 0.8772], ["Ga", 0.7596, 0.1821, 0.7799], ["O", 0.111, 0.8072, 0.8934], ["O", 0.5493, 0.4665, 0.6025], ["O", 0.6159, 0.7186, 0.9544], ["O", 0.5898, 0.0023, 0.4922], ["Ga", 0.9405, 0.5924, 0.7723], ["O", 0.2374, 0.2433, 0.6935], ["Ga", 0.1512, 0.1045, 0.5388], ["O", 0.6879, 0.3477, 0.7326], ["O", 0.3219, 0.8124, 0.6228], ["O", 0.7037, 0.9616, 0.9459], ["Ga", 0.5042, 0.9899, 0.6964]]}, "structure_after_r2scan": {"lattice_angstrom": [[11.771, 0.0, 0.0], [0.0, 11.771, 0.0], [0.0, 0.0, 32.064]], "sites_fractional": [["Al", 0.9756, 0.0059, 0.4765], ["In", 0.2237, 0.2255, 0.4584], ["Al", 0.9586, 0.4845, 0.4597], ["In", 0.2601, 0.7515, 0.4612], ["Al", 0.4798, 0.9556, 0.4568], ["In", 0.7632, 0.2477, 0.4593], ["Al", 0.4675, 0.4685, 0.4541], ["In", 0.765, 0.7703, 0.4502], ["As", 0.1016, 0.3751, 0.4168], ["As", 0.3811, 0.1148, 0.4166], ["As", 0.1001, 0.868, 0.4225], ["As", 0.3883, 0.6271, 0.4124], ["As", 0.6063, 0.3552, 0.4145], ["As", 0.894, 0.1243, 0.4135], ["As", 0.6073, 0.8664, 0.4067], ["As", 0.8809, 0.6219, 0.4103], ["Al", 0.9969, 0.2511, 0.3673], ["In", 0.2391, 0.9898, 0.3712], ["Al", 0.0035, 0.7505, 0.3681], ["In", 0.2451, 0.4979, 0.3699], ["Al", 0.4918, 0.2388, 0.3672], ["In", 0.7516, 0.0051, 0.3683], ["Al", 0.4952, 0.7443, 0.3638], ["In", 0.7383, 0.4902, 0.368], ["As", 0.1142, 0.125, 0.3212], ["As", 0.3858, 0.375, 0.3212], ["As", 0.1142, 0.625, 0.3212], ["As", 0.3858, 0.875, 0.3212], ["As", 0.6142, 0.125, 0.3212], ["As", 0.8858, 0.375, 0.3212], ["As", 0.6142, 0.625, 0.3212], ["As", 0.8858, 0.875, 0.3212], ["Al", 0.0, 0.0, 0.2753], ["In", 0.25, 0.25, 0.2753], ["Al", 0.0, 0.5, 0.2753], ["In", 0.25, 0.75, 0.2753], ["Al", 0.5, 0.0, 0.2753], ["In", 0.75, 0.25, 0.2753], ["Al", 0.5, 0.5, 0.2753], ["In", 0.75, 0.75, 0.2753], ["As", 0.1142, 0.375, 0.2294], ["As", 0.3858, 0.125, 0.2294], ["As", 0.1142, 0.875, 0.2294], ["As", 0.3858, 0.625, 0.2294], ["As", 0.6142, 0.375, 0.2294], ["As", 0.8858, 0.125, 0.2294], ["As", 0.6142, 0.875, 0.2294], ["As", 0.8858, 0.625, 0.2294], ["Al", 0.0, 0.25, 0.1835], ["In", 0.25, 0.0, 0.1835], ["Al", 0.0, 0.75, 0.1835], ["In", 0.25, 0.5, 0.1835], ["Al", 0.5, 0.25, 0.1835], ["In", 0.75, 0.0, 0.1835], ["Al", 0.5, 0.75, 0.1835], ["In", 0.75, 0.5, 0.1835], ["As", 0.1142, 0.125, 0.1377], ["As", 0.3858, 0.375, 0.1377], ["As", 0.1142, 0.625, 0.1377], ["As", 0.3858, 0.875, 0.1377], ["As", 0.6142, 0.125, 0.1377], ["As", 0.8858, 0.375, 0.1377], ["As", 0.6142, 0.625, 0.1377], ["As", 0.8858, 0.875, 0.1377], ["Al", 0.0041, 0.0008, 0.091], ["In", 0.2478, 0.2537, 0.0888], ["Al", 0.0062, 0.4978, 0.0912], ["In", 0.2557, 0.7472, 0.0898], ["Al", 0.4986, 0.0012, 0.0926], ["In", 0.7535, 0.2469, 0.0913], ["Al", 0.4998, 0.5016, 0.0907], ["In", 0.7564, 0.7444, 0.0938], ["As", 0.1239, 0.391, 0.0396], ["As", 0.3901, 0.1263, 0.045], ["As", 0.1202, 0.877, 0.0442], ["As", 0.4021, 0.6338, 0.039], ["As", 0.6141, 0.3756, 0.0476], ["As", 0.8994, 0.13, 0.044], ["As", 0.6194, 0.8713, 0.0515], ["As", 0.8969, 0.6295, 0.047], ["Al", 0.9867, 0.2818, 0.9962], ["In", 0.2805, 0.9765, 0.0006], ["Al", 0.0128, 0.7448, 0.9981], ["In", 0.244, 0.5438, 0.9916], ["Al", 0.5194, 0.2394, 0.9993], ["In", 0.7424, 0.0081, 0.0093], ["Al", 0.5192, 0.774, 0.9954], ["In", 0.7668, 0.4925, 0.008], ["Ga", 0.9941, 0.9564, 0.6713], ["O", 0.7556, 0.021, 0.7931], ["O", 0.0956, 0.0979, 0.4828], ["Ga", 0.7274, 0.2239, 0.5805], ["O", 0.6022, 0.198, 0.7973], ["Ga", 0.4455, 0.9691, 0.928], ["Ga", 0.9365, 0.524, 0.8707], ["Ga", 0.0575, 0.078, 0.8255], ["Ga", 0.4791, 0.6758, 0.7892], ["O", 0.234, 0.2396, 0.5235], ["Ga", 0.8358, 0.4566, 0.5337], ["O", 0.226, 0.4062, 0.7688], ["O", 0.6835, 0.6854, 0.879], ["O", 0.8287, 0.1725, 0.9311], ["Ga", 0.502, 0.3359, 0.9111], ["Ga", 0.394, 0.3383, 0.8137], ["Ga", 0.858, 0.6372, 0.6879], ["O", 0.3049, 0.2163, 0.7946], ["O", 0.374, 0.8826, 0.4857], ["O", 0.5971, 0.1344, 0.5823], ["O", 0.043, 0.4237, 0.8435], ["O", 0.623, 0.5912, 0.7883], ["O", 0.3035, 0.5393, 0.6482], ["O", 0.2715, 0.5794, 0.9248], ["Ga", 0.1479, 0.526, 0.6369], ["Ga", 0.6387, 0.6345, 0.6518], ["Ga", 0.5797, 0.3778, 0.6522], ["O", 0.3673, 0.0526, 0.6574], ["O", 0.973, 0.7316, 0.6633], ["Ti", 0.7392, 0.7168, 0.5593], ["O", 0.633, 0.7274, 0.6027], ["Ga", 0.3659, 0.2512, 0.555], ["Ga", 0.8349, 0.3465, 0.7265], ["Ga", 0.8373, 0.4112, 0.6305], ["Ga", 0.3535, 0.2109, 0.6614], ["O", 0.0337, 0.0016, 0.9119], ["O", 0.124, 0.6705, 0.9746], ["O", 0.0939, 0.6337, 0.5963], ["Ga", 0.6754, 0.8936, 0.775], ["O", 0.8488, 0.1403, 0.596], ["O", 0.4759, 0.3767, 0.767], ["O", 0.4806, 0.8997, 0.5713], ["O", 0.4054, 0.655, 0.5736], ["O", 0.4494, 0.0158, 0.8324], ["O", 0.0862, 0.5562, 0.6885], ["O", 0.7093, 0.3174, 0.6291], ["O", 0.6496, 0.2808, 0.9149], ["O", 0.1941, 0.0541, 0.8495], ["O", 0.8252, 0.1796, 0.731], ["Ga", 0.27, 0.4704, 0.5127], ["O", 0.8594, 0.3882, 0.481], ["Ga", 0.7185, 0.8861, 0.6761], ["O", 0.4833, 0.6912, 0.6572], ["Ga", 0.194, 0.2493, 0.753], ["Ga", 0.9799, 0.146, 0.9185], ["Ga", 0.2135, 0.7634, 0.8253], ["Ga", 0.1722, 0.4876, 0.8191], ["Ti", 0.5684, 0.4307, 0.5433], ["O", 0.4118, 0.1047, 0.5329], ["O", 0.2151, 0.973, 0.5534], ["Ti", 0.4483, 0.7675, 0.6053], ["Ga", 0.5392, 0.2483, 0.7401], ["O", 0.9602, 0.5599, 0.5085], ["Ga", 0.9634, 0.1098, 0.7342], ["O", 0.3361, 0.4071, 0.4673], ["Ga", 0.7332, 0.9666, 0.5094], ["O", 0.0691, 0.179, 0.5799], ["O", 0.6345, 0.9248, 0.7228], ["O", 0.3142, 0.4471, 0.8431], ["Ga", 0.5519, 0.1321, 0.8487], ["O", 0.4492, 0.5984, 0.7401], ["Ti", 0.2637, 0.8603, 0.7458], ["O", 0.1422, 0.8876, 0.6904], ["O", 0.5282, 0.8688, 0.8946], ["Ga", 0.117, 0.4665, 0.7336], ["O", 0.1386, 0.4396, 0.5453], ["Ga", 0.6202, 0.5885, 0.919], ["O", 0.3416, 0.7796, 0.7866], ["Ga", 0.1339, 0.6568, 0.9133], ["O", 0.4851, 0.2865, 0.6819], ["Ga", 0.9579, 0.8607, 0.9154], ["Ga", 0.0006, 0.7645, 0.6083], ["O", 0.8198, 0.8682, 0.8854], ["O", 0.2883, 0.9963, 0.9342], ["O", 0.703, 0.7914, 0.5109], ["O", 0.9206, 0.8213, 0.9675], ["O", 0.2094, 0.6208, 0.5062], ["O", 0.0253, 0.9204, 0.6134], ["O", 0.1096, 0.375, 0.631], ["Ga", 0.7859, 0.3465, 0.9305], ["O", 0.4431, 0.3107, 0.9619], ["O", 0.6315, 0.146, 0.9861], ["O", 0.7096, 0.3529, 0.546], ["O", 0.9549, 0.7196, 0.7401], ["O", 0.3748, 0.4345, 0.553], ["Ga", 0.5641, 0.1401, 0.523], ["O", 0.5451, 0.5122, 0.4979], ["O", 0.2631, 0.9999, 0.7645], ["O", 0.8545, 0.3922, 0.8816], ["Ga", 0.958, 0.8543, 0.7759], ["O", 0.945, 0.9532, 0.7308], ["O", 0.3809, 0.8777, 0.7062], ["Ga", 0.9298, 0.3134, 0.8392], ["O", 0.7283, 0.7297, 0.687], ["Ti", 0.6752, 0.1168, 0.9285], ["Ga", 0.2788, 0.9242, 0.6603], ["Ga", 0.3707, 0.6417, 0.6925], ["Ga", 0.0663, 0.329, 0.577], ["O", 0.9187, 0.4017, 0.5799], ["O", 0.9581, 0.9573, 0.8228], ["O", 0.4365, 0.6723, 0.8461], ["Ga", 0.6758, 0.8272, 0.9134], ["O", 0.4347, 0.8867, 0.978], ["O", 0.9738, 0.1753, 0.8595], ["O", 0.2945, 0.8549, 0.862], ["O", 0.4669, 0.2701, 0.8593], ["O", 0.7308, 0.5678, 0.5461], ["Ga", 0.7222, 0.6745, 0.8228], ["O", 0.5101, 0.2907, 0.5265], ["Ga", 0.4493, 0.8481, 0.8453], ["O", 0.841, 0.9465, 0.6507], ["Ga", 0.3921, 0.5175, 0.6011], ["Ga", 0.0632, 0.2712, 0.6735], ["O", 0.0493, 0.326, 0.7297], ["O", 0.7964, 0.5592, 0.6417], ["Ga", 0.3597, 0.9583, 0.5384], ["O", 0.5861, 0.9417, 0.6489], ["Ga", 0.0891, 0.7198, 0.7036], ["O", 0.2406, 0.7019, 0.7155], ["Ga", 0.0843, 0.5883, 0.5404], ["O", 0.7201, 0.4948, 0.9448], ["O", 0.8567, 0.5166, 0.7301], ["O", 0.9861, 0.611, 0.9105], ["O", 0.7944, 0.7987, 0.7942], ["O", 0.8868, 0.747, 0.5716], ["Ti", 0.8919, 0.0004, 0.5856], ["O", 0.9483, 0.9999, 0.5332], ["O", 0.0726, 0.1473, 0.7744], ["O", 0.8677, 0.3615, 0.9808], ["O", 0.0246, 0.1166, 0.6807], ["Ga", 0.5998, 0.9829, 0.5946], ["O", 0.4996, 0.4973, 0.9025], ["O", 0.3499, 0.2739, 0.6101], ["Ga", 0.1875, 0.9469, 0.8942], ["O", 0.1859, 0.6271, 0.8502], ["O", 0.5992, 0.5078, 0.6849], ["O", 0.7271, 0.1446, 0.5127], ["O", 0.0782, 0.5602, 0.7772], ["O", 0.8439, 0.3054, 0.7931], ["O", 0.0597, 0.2272, 0.9547], ["O", 0.1186, 0.8201, 0.7837], ["O", 0.518, 0.1002, 0.9116], ["O", 0.6984, 0.0769, 0.8684], ["O", 0.4836, 0.1079, 0.7324], ["O", 0.9082, 0.3405, 0.6733], ["O", 0.8412, 0.9297, 0.4694], ["O", 0.5652, 0.813, 0.8045], ["O", 0.8603, 0.5905, 0.8247], ["Ga", 0.3157, 0.0676, 0.8115], ["Ga", 0.5791, 0.4873, 0.7441], ["Ga", 0.8104, 0.982, 0.8456], ["O", 0.7389, 0.945, 0.5686], ["Ga", 0.3659, 0.5628, 0.8785], ["Ga", 0.7476, 0.1799, 0.7818], ["O", 0.1013, 0.8079, 0.8967], ["O", 0.5414, 0.4664, 0.6042], ["O", 0.6072, 0.718, 0.955], ["O", 0.5818, 0.0006, 0.493], ["Ga", 0.9276, 0.5905, 0.7736], ["O", 0.2264, 0.2417, 0.6953], ["Ga", 0.1432, 0.1033, 0.5388], ["O", 0.6736, 0.349, 0.7335], ["O", 0.3102, 0.8154, 0.6231], ["O", 0.696, 0.9607, 0.9468], ["Ga", 0.4937, 0.9921, 0.6966]]}, "definitions": "The barrier for holes is the channel's valence edge less the insulator's, and that for electrons is the insulator's conduction edge less the channel's. By our own rule, the glass's valence edge passes over one filled level for every 20 anions, which in oxides usually puts it 0.2 to 0.7 eV under the highest, and with nitrogen can put it further. Its conduction edge passes over up to as many empty levels that are spread over fewer than ten atoms.", "run_times": ["r²SCAN and HSE06 on the channel's crystal in our DFT code (8 atoms): 322 s on 16 vCPUs (Intel Xeon).", "melt, quench and vibrations of the glass with PET-MAD, 6 runs (120 atoms): 1,070 to 3,274 s each on 4 vCPUs (AMD EPYC, Intel Xeon).", "r²SCAN relaxation of the glass in our DFT code, 6 runs (120 atoms): 166 to 704 s each on 16 vCPUs (AMD EPYC, Intel Xeon).", "levels of the glass in our DFT code, once with HSE06 and twice with dielectric-dependent PBE0, 6 runs (120 atoms): 421 to 1,448 s each on 16 vCPUs (AMD EPYC, Intel Xeon).", "melt and quench of the insulator on the channel with PET-MAD, 10 runs (263 atoms): 583 to 2,825 s each on 16 vCPUs (AMD EPYC, Intel Xeon).", "r²SCAN relaxation of the stack in our DFT code, 10 runs (263 atoms): 262 to 551 s each on 16 vCPUs (AMD EPYC, Intel Xeon)."]}